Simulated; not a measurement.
{"fragment": "CpH", "formula": "C5H6", "abbreviations": {"CpH": "cyclopentadiene, C5H6"}, "face": "Ir(111)", "about": "Part of a network of reactions for the thermal atomic layer deposition of Ir on itself. The slab was cut from the crystal at rev-vdW-DF2's lattice (a = 3.859 Å), and is 11.1 Å thick, with its lowest 67% of atoms held. In rev-vdW-DF2's tests of this slab with Cl, CO and an adatom, a finer k-mesh than the energies' moved an energy of adsorption by up to 0.02 eV (1.0%), a wider cell (where the site was the same) by 0.05 eV (2.3%), and more held layers by 0.06 eV (2.9%), where the percentages are of those energies' mean size.", "method": "Plane-wave PAW DFT. rev-vdW-DF2 made the structures and vibrations, from starts that learned potentials proposed, and r²SCAN+rVV10, optB88-vdW and RPBE are single points on those structures. optB88-vdW is close kin to rev-vdW-DF2, so their agreement shows little, and RPBE has no dispersion, so it binds large fragments too weakly. A star marks what is adsorbed. Each fragment is alone in its cell on a clean face, where a film that grows is crowded and rough. Energies are electronic, with no zero-point energy unless they say so. The slab is Ir96, with its lowest 64 atoms held, in a cell of 1.03 nm² by 27.5 Å, with a dipole correction. Its k-mesh is 2×2 shifted for structures and 3×3 shifted for energies, which are extrapolated from a Gaussian smearing of 0.2 eV. Each energy had a search for lower electronic states. rev-vdW-DF2's also tested for a magnet, and the other methods have spin only where it found one. Free molecules and solids were relaxed in rev-vdW-DF2 too, in cells and meshes of their own, and each method has one cutoff for them and the slab. Atoms count as bonded within 1.22 times the sum of their covalent radii plus 0.1 Å, and hollows of different stacking aren't told apart. Wavenumbers are with the slab held still, so by the reduced mass the stretch of a bond to one of its atoms is too low, by up to about half where that atom is much the lighter.", "search": "The learned potential PET-MAD relaxed 112 starts, which were made by docking it at random sites. It then tried 96 changes to the lowest. Another learned potential relaxed 144 more starts. DFT relaxed 2 of the proposed structures.", "known_errors": ["Against 9 binding energies of H, O and small molecules on Ru, Rh and Ir, derived from measurements, the mean absolute error was 0.33 eV (29% of the mean size) in rev-vdW-DF2, 0.49 (43%) in r²SCAN+rVV10, 0.33 (29%) in optB88-vdW and 0.29 (25%) in RPBE. In rev-vdW-DF2, all of them were too strong. RPBE's error is mostly that of NH₃ and two alkanes, which it binds too weakly or not at all. In rev-vdW-DF2, 7 differences between them of over 0.2 eV (0.61 on average) were 25% off, and 100% had the right sign. So rev-vdW-DF2 missed our pass mark (0.2 eV and 25%, with differences under 50% off and 85% right in sign). Trends between faces are barely tested. No measured case had a halogen, a precursor or a large ligand, or was on Mo or a compound.", "A random 75 early fragments were searched again, about three times as hard and from another seed. In rev-vdW-DF2 that found a state over 0.1 eV lower (3% of a mean formation energy) in 6 of them, by at most 0.8 eV. The larger ones among them had had about 50 to 65 starts on PET-MAD, where later ones have 112."], "first_starts_that_became_something_else_on_PET-MAD": {"cyclo[CCCHCH2CH]* + 2 H*": 2, "cyclo[CCHCH2CHCH]* + H*": 1}, "adsorption_energy_eV": {"reaction": "CpH(g) → CpH*", "rev-vdW-DF2": -2.48, "r²SCAN+rVV10": -2.87, "optB88-vdW": -2.35, "RPBE": -0.99, "range": "1.88 eV, 87% of their mean size (0.52 eV without RPBE)", "signs": "agree"}, "formation_energy_eV": {"reaction": "5 CH4(g) → CpH* + 7 H2(g)", "rev-vdW-DF2": 3.52, "r²SCAN+rVV10": 3.89, "optB88-vdW": 3.62, "RPBE": 5.51, "range": "1.99 eV, 48% of their mean size (0.37 eV without RPBE)", "signs": "agree"}, "desorption": {"about": "Whole, by detailed balance with an ideal gas, assuming that every collision sticks with no barrier, on 15 sites a nm². It may react sooner. The adsorbate's atoms vibrate harmonically on a rigid slab, with imaginary modes and those under 50 cm⁻¹ raised to that, which understates the entropy of what is loosely bound.", "°C": [200, 300, 400], "rev-vdW-DF2_zero_point_change_on_adsorbing_eV": 0.05, "free_energy_of_adsorption_at_10_Pa_eV": {"rev-vdW-DF2": [-1.04, -0.75, -0.46], "r²SCAN+rVV10": [-1.43, -1.14, -0.85], "optB88-vdW": [-0.91, -0.62, -0.33], "RPBE": [0.44, 0.74, 1.03]}, "log10_rate_constant_per_s": {"rev-vdW-DF2": [-7.1, -2.6, 0.5], "r²SCAN+rVV10": [-11.3, -6.1, -2.4], "optB88-vdW": [-5.7, -1.5, 1.4], "RPBE": [8.7, 10.4, 11.6], "range": [20.0, 16.5, 14.0], "range_without_RPBE": [5.6, 4.6, 3.8]}}, "in_rev-vdW-DF2": {"bonded": "C to 1 Ir (×4)", "bonds_to_the_slab_Å": {"C1–Ir(s)": [2.22], "C3–Ir(s)": [2.22], "C5–Ir(s)": [2.14], "C10–Ir(s)": [2.13]}, "own_bonds_Å": {"C1–C3": 1.44, "C3–C5": 1.5, "C5–C7": 1.53, "C1–C10": 1.5, "C7–C10": 1.53}, "bader_charge_e": -0.12, "bader_charges_e": {"C1": -0.1, "C3": -0.1, "C5": -0.09, "C7": 0.04, "C10": -0.09}, "work_function_eV": {"clean": 5.75, "with_it": 4.83}, "d_band_centre_of_the_bonded_atoms_when_clean_eV": -2.13, "largest_move_of_a_slab_atom_Å": 0.18, "wavenumbers_cm-1": "126 138 152 322 365 424 526 592 710 722 815 845 880 916 920 941 960 997 1006 1036 1106 1171 1230 1230 1284 1328 1408 2839 2921 3014 3018 3067 3081", "poses_and_their_eV_above_it_on_the_structures_mesh": [["C to 1 Ir (×4)", 0.0], ["C to 1 Ir (×4)", 0.03]], "structure_Å": "C1 0.00 0.00 2.20; H2 0.60 0.81 2.62; C3 -1.44 0.00 2.20; H4 -2.04 0.81 2.62; C5 -1.91 -1.43 2.17; H6 -2.88 -1.60 2.66; C7 -0.72 -2.21 2.73; H8 -0.72 -3.28 2.48; H9 -0.72 -2.12 3.84; C10 0.48 -1.43 2.18; H11 1.44 -1.60 2.66; Ir(s) -0.72 0.57 0.18; Ir(s) -2.12 -1.80 0.08; Ir(s) 0.69 -1.81 0.09"}, "run_times": ["a search for a fragment's poses with the learned potential PET-MAD (107 atoms): 787 s on 16 vCPUs (AMD EPYC).", "relaxations with a learned potential, and not DFT (107 atoms): 16 s on one shared H100.", "rev-vdW-DF2 relaxation of a slab, 3 runs (96 to 107 atoms): 58 to 174 s each on 16 vCPUs (AMD EPYC).", "rev-vdW-DF2 single point on a slab, with a search for lower electronic states, 3 runs (96 to 107 atoms): 30 to 732 s each on 16 vCPUs (AMD EPYC).", "r²SCAN+rVV10 single point on a slab, with a search for lower electronic states, 2 runs (96 to 107 atoms): 206 to 434 s each on 16 vCPUs (AMD EPYC).", "optB88-vdW single point on a slab, with a search for lower electronic states, 2 runs (96 to 107 atoms): 52 to 127 s each on 16 vCPUs (AMD EPYC).", "RPBE single point on a slab, with a search for lower electronic states, 2 runs (96 to 107 atoms): 39 to 82 s each on 16 vCPUs (AMD EPYC).", "rev-vdW-DF2 force constants of an adsorbate by finite differences in the DFT code, 2 runs (107 atoms): 976 to 1,437 s each on 16 vCPUs (AMD EPYC)."]}